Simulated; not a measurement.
{"formula": "EuAl2Cl8", "space_group": "P2/c", "property": "Mössbauer parameters", "of": {"nucleus": "151Eu"}, "method": {"name": "r²SCAN+rVV10", "program": "dft", "known_error": "In our tests its isomer shifts missed 26 measured ones by 1.3 mm/s on average, of a range of 14."}, "notes": ["The parameters are for atoms at rest. Velocities are for the γ ray of 21.54 keV. The coupling is eQVzz, for the ground level's tabulated quadrupole moment Q of +903 mb (Stone, IAEA, INDC(NDS)-0833, 2021).", "The isomer shift is against EuF₃, from the density at the nucleus by a straight line that is fitted to the measured shifts of 26 sites. It spreads the shifts of Eu(II) about half as widely again as they are measured. For Eu(III) it has held only in oxides and a fluoride. Beside Cl and Br, r²SCAN left that ion partly divalent, and its shift 4 mm/s too low. We haven't compared this nucleus's calculated couplings with measured ones.", "Spin–orbit coupling is left out, which can move the gradients at and beside Eu. In our tests it moved some heavy elements' by next to nothing, and Bi's in Bi₂Se₃ by over half.", "The gradients are those of the magnetic state, whose order, uneven filling of the orbitals or slight distortion can give a site a gradient or an asymmetry that the structure's symmetry forbids.", "The line was fitted to shifts from −13.6 to +0.8 mm/s, so one outside that range may be further off.", "The remaining notes are on the crystal's structure and ground state.", "r²SCAN can make the volume of a compound of divalent Eu 5% too small.", "r²SCAN puts europium's filled 4f states too high, so the real gap may be much wider than r²SCAN's.", "r²SCAN+rVV10 can choose the wrong magnetic order, or give one to a crystal that really has none."], "caution": "The crystal's structure or ground state is in some doubt; see the notes after the results.", "values": {"sites": {"Eu": {"isomer_shift_mm_per_s": -14.9, "quadrupole_coupling_mm_per_s": -2.95, "Vzz_1e21_V_per_m2": -2.34, "asymmetry": 0.62, "Vzz_axis": "along b"}}}, "structure": {"cell": {"a": 6.687, "b": 6.927, "c": 12.783, "beta": 92.29}, "sites": [["Eu", "2e", 0, 0.1696, 0.25], ["Al", "4g", 0.1807, 0.2559, 0.9137], ["Cl", "4g", 0.1242, 0.1697, 0.6185], ["Cl", "4g", 0.2645, 0.4924, 0.3278], ["Cl", "4g", 0.2329, 0.327, 0.076], ["Cl", "4g", 0.351, 0.0086, 0.8676]], "relaxed_in": "r²SCAN+rVV10", "starting_structure": "a calculated one from the Materials Project"}, "ground_state": {"method": "r²SCAN+rVV10", "program": "dft", "energy_above_hull_meV_per_atom": 0, "magnetic_order": "ferromagnetic", "kind_of_order_is_decided_in_this_method": false}, "notes_on_the_results": {"notes": ["No hyperfine field is given, since in our tests at Eu and Gd its contact part was 3 to 8 times the whole measured field.", "The remaining notes are on the crystal's structure and ground state.", "The magnetic order is undecided, since the lowest states are too close to rank with confidence.", "The gap depends on the order: in r²SCAN+rVV10 and on the same k-points, another state, with opposed spins and no net moment, has a gap that is 0.10 eV wider."]}, "run_times": {"this_property": ["r²SCAN+rVV10 single point with electric field gradients (22 atoms, 64 k-points, spin-polarised): 50 s on 16 vCPUs (AMD EPYC)."]}}